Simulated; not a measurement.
{"formula": "Fe2NiIr", "space_group": "Cmmm", "property": "Bader charges", "method": {"name": "r²SCAN, with Bader's analysis of the density", "program": "our DFT code", "known_error": "In our tests on over 100 crystals, our DFT code's and VASP's mean charges of an element differed by 0.01 e in the median, and by about 0.3 e at most, in perchlorates, where our DFT code's match a calculation with all the electrons."}, "notes": ["A Bader charge is not an oxidation state: in a salt it's usually smaller, and in an alloy it also counts how the atoms share the space.", "Our own script averages the atoms' charges, and gives any maximum of the density on a bond between two like atoms of a non-metal or metalloid to those atoms.", "Electrons between the atoms, as in an electride, count as an atom's unless the density has a maximum there.", "The values leave out spin–orbit coupling.", "The remaining notes are on the crystal's structure and ground state.", "r²SCAN puts the magnetic metals Cr, Fe and Co too low in energy beside many of their compounds, so one that has been made can seem unstable, most of all where that element is among its competing phases.", "r²SCAN can give a metal moments that are too large, or that the real one lacks, and can choose the wrong order."], "values": {"mean_charges_e": {"Fe": 0.6, "Ni": -0.21, "Ir": -0.98}, "mean_basin_volumes_Å3": {"Fe": 10.1, "Ni": 12.0, "Ir": 17.5}}, "structure": {"cell": {"a": 5.323, "b": 6.797, "c": 2.75}, "sites": [["Fe", "4e", 0.25, 0.25, 0], ["Ni", "2c", 0.5, 0, 0.5], ["Ir", "2d", 0, 0, 0.5]], "relaxed_in": "r²SCAN", "starting_structure": "a calculated one from the Alexandria database"}, "ground_state": {"method": "r²SCAN", "program": "our DFT code", "energy_above_hull_meV_per_atom": 68, "magnetic_order": "antiferromagnetic"}, "run_times": {"this_property": ["Our DFT code, r²SCAN single point with Bader charges (8 atoms, 2,028 k-points, spin-polarised): 71 s on 16 vCPUs (AMD EPYC)."]}}